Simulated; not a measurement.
{"series": "Exchange of F in MoF4 with a co-reactant, in the gas", "what_changes": "the co-reactant", "about": "These values are gathered from the members' own records, and the series may have further members that aren't given here. A pair of members is compared in the methods that have both. The methods disagree on it if two put it in opposite orders, each by more than any stated margin, and it's otherwise too close to tell if one is within that margin. Signs are counted likewise. A percentage is null where the mean size is within the margin. Agreement between methods doesn't show that they're right.", "quantities": [{"quantity": "the reaction's enthalpy at 298 K, in kJ/mol", "methods_and_checks": ["Single points, in Gaussian bases, on PBE0-D3(BJ) structures, with shared vibrational and spin–orbit terms. CCSD(T) is in a triple-zeta basis, with MP2's correction to quadruple zeta. A member may never have been made. The check that follows covers only the members that are marked as within it. On 30 measured exchange enthalpies (nearly all the mean, per ligand, of replacing all of a centre's halides, methyls or hydrides with HF or water), ωB97M-V is off by a mean of 5 kJ/mol (11%), and passes the marks that were set beforehand."], "members": [{"member": "H2, which leaves H on the centre and gives H–F", "ωB97M-V": 62.6, "PBE0-D3(BJ)": 60.1, "r²SCAN-D4": 76.5, "ωB97M(2)": 68.5, "CCSD(T)": 52.5}, {"member": "SiH4, which leaves H on the centre and gives SiH3–F", "ωB97M-V": -47.6, "PBE0-D3(BJ)": -40.0, "r²SCAN-D4": -37.7, "ωB97M(2)": -40.9, "CCSD(T)": -59.1}, {"member": "NH3, which leaves NH2 on the centre and gives H–F", "ωB97M-V": 37.8, "PBE0-D3(BJ)": 33.3, "r²SCAN-D4": 40.8, "ωB97M(2)": 37.9, "CCSD(T)": 26.7}], "agreement": {"margin": 4.0, "all methods": {"on_each_member's_sign": {"agree": 3, "disagree": 0}, "on_each_pair's_order": {"agree": 3, "disagree": 0}}, "PBE0-D3(BJ) against ωB97M-V": {"on_each_member's_sign": {"agree": 3, "disagree": 0}, "on_each_pair's_order": {"agree": 3, "disagree": 0}, "mean_difference": 0.2, "mean_absolute_difference_as_percent_of_the_mean_size": 9.9, "mean_absolute_difference_in_changes_between_members_as_percent_of_their_mean_size": 11.0}, "r²SCAN-D4 against ωB97M-V": {"on_each_member's_sign": {"agree": 3, "disagree": 0}, "on_each_pair's_order": {"agree": 3, "disagree": 0}, "mean_difference": 8.93, "mean_absolute_difference_as_percent_of_the_mean_size": 18.1, "mean_absolute_difference_in_changes_between_members_as_percent_of_their_mean_size": 9.9}, "ωB97M(2) against ωB97M-V": {"on_each_member's_sign": {"agree": 3, "disagree": 0}, "on_each_pair's_order": {"agree": 3, "disagree": 0}, "mean_difference": 4.23, "mean_absolute_difference_as_percent_of_the_mean_size": 8.6, "mean_absolute_difference_in_changes_between_members_as_percent_of_their_mean_size": 6.0}, "CCSD(T) against ωB97M-V": {"on_each_member's_sign": {"agree": 3, "disagree": 0}, "on_each_pair's_order": {"agree": 3, "disagree": 0}, "mean_difference": -10.9, "mean_absolute_difference_as_percent_of_the_mean_size": 22.1, "mean_absolute_difference_in_changes_between_members_as_percent_of_their_mean_size": 1.3}}}, {"quantity": "the saddle point's enthalpy over the separate reactants at 298 K, in kJ/mol", "methods_and_checks": ["Single points, in Gaussian bases, on PBE0-D3(BJ) structures, with shared vibrational and spin–orbit terms. CCSD(T) is in a triple-zeta basis, with MP2's correction to quadruple zeta. A member may never have been made. The check that follows covers only the members that are marked as within it. A check on 9 measured activation energies (of β-hydride elimination from alkyls of B, Al and Ga, and of the decay of SiH4, Si2H6 and GeH4) missed its marks, as only 5 gave a saddle in PBE0. With ωB97M-V added for such saddles, 9 of the same cases give one, and ωB97M-V is off by a mean of 10 kJ/mol (6.3%), and most on Si2H6, whose saddle lies under its products. Its changes between like molecules are 83% off, and too few are clear for a verdict. Any complex of the two reactants isn't calculated here. Where a Lewis acid meets a base such as NH3 or H2O, the barrier from their complex can be higher by 100 kJ/mol or more."], "members": [{"member": "H2, which leaves H on the centre and gives H–F", "note": "Oxidative addition followed by reductive elimination, a common path on a centre with d electrons to spare, wasn't searched.", "ωB97M-V": 124.8, "PBE0-D3(BJ)": 117.4, "r²SCAN-D4": 112.7, "ωB97M(2)": 125.7, "CCSD(T)": 125.4}, {"member": "NH3, which leaves NH2 on the centre and gives H–F", "note": "In enthalpy the saddle lies below the separate products, so parting those takes more than this barrier.", "ωB97M-V": 20.7, "PBE0-D3(BJ)": 13.3, "r²SCAN-D4": 16.8, "ωB97M(2)": 21.9, "CCSD(T)": 12.9}], "agreement": {"margin": 4.0, "all methods": {"on_each_member's_sign": {"agree": 2, "disagree": 0}, "on_each_pair's_order": {"agree": 1, "disagree": 0}}, "PBE0-D3(BJ) against ωB97M-V": {"on_each_member's_sign": {"agree": 2, "disagree": 0}, "on_each_pair's_order": {"agree": 1, "disagree": 0}, "mean_difference": -7.4, "mean_absolute_difference_as_percent_of_the_mean_size": 10.2, "mean_absolute_difference_in_changes_between_members_as_percent_of_their_mean_size": 0.0}, "r²SCAN-D4 against ωB97M-V": {"on_each_member's_sign": {"agree": 2, "disagree": 0}, "on_each_pair's_order": {"agree": 1, "disagree": 0}, "mean_difference": -8.0, "mean_absolute_difference_as_percent_of_the_mean_size": 11.0, "mean_absolute_difference_in_changes_between_members_as_percent_of_their_mean_size": 7.9}, "ωB97M(2) against ωB97M-V": {"on_each_member's_sign": {"agree": 2, "disagree": 0}, "on_each_pair's_order": {"agree": 1, "disagree": 0}, "mean_difference": 1.05, "mean_absolute_difference_as_percent_of_the_mean_size": 1.4, "mean_absolute_difference_in_changes_between_members_as_percent_of_their_mean_size": 0.3}, "CCSD(T) against ωB97M-V": {"on_each_member's_sign": {"agree": 2, "disagree": 0}, "on_each_pair's_order": {"agree": 1, "disagree": 0}, "mean_difference": -3.6, "mean_absolute_difference_as_percent_of_the_mean_size": 5.8, "mean_absolute_difference_in_changes_between_members_as_percent_of_their_mean_size": 8.1}}}]}